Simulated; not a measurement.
{"material": "amorphous W₃₃Ti₁₆Te₅₁ oxide", "family": "optical oxide films and glasses", "design": {"base": "Te", "second": "Ti", "second_percent": 16, "third": "W", "third_percent": 33, "fourth": null, "fourth_percent": 0}, "nominal_atomic_percent": {"O": 69.97, "Te": 15.32, "Ti": 4.8, "W": 9.91}, "method": "The learned potential PET-MAD-S 1.6 cooled 6 melts of about 100 atoms (starting temperature 3600 to 4200 K) at 78 to 92 K/ps, with its pressure corrected to DFT's, to 45% of their starting temperature, and then to 300 K in a few ps. r²SCAN+rVV10 then relaxed each glass's atoms and volume at 0 K. Springs kept the hot anions from pairing. So fast a quench leaves more disorder than a real glass has, and the composition may really crystallise or unmix. VASP then calculated the cells in r²SCAN+rVV10 at one k-point, without spin. A cell counts as relaxed if no force is over 0.15 eV/Å. A learned potential proposes how the ions follow a strain or a field, and directions in which it slides are pinned. That can leave one cell's modulus a fifth too high. The moduli are Voigt's averages, an upper bound. Neighbours are counted within 1.32 times the cation's usual distance to its three nearest anions, and their means are over the cations. The mean bond length averages each kind of bond's median. The formation energy is from the elements' crystals and molecules, whose runs had their own cutoff and k-meshes, with no correction. The electrons' responses are plain r²SCAN's. The spectrum is of independent electrons on a finer mesh, with the empty bands raised by HSE06's shift. Tauc's line is fitted where α is 30,000 to 200,000 per cm, and no gap is given where it ends well below the cells' lowest transitions. The index is at 633 nm, from ε∞ in a finite field, with that spectrum's dispersion.", "check_against_measurements": {"summary": "Against measurements on dense films and bulk glasses of oxides and oxynitrides, this method's mean error, and its root-mean-square error in a change, were: density 1% low and 5% (45 cases); Young's modulus 18% low and 21% (29 cases); index 1% high and 3% (34 cases); dielectric constant κ 3% low and 37% (76 cases); Tauc gap 13% low and 23% (31 cases, and 1 with no value). Over amorphous materials of all sorts, they were 1% high and 2% for 50 bond lengths, and 1% high and 13% for 53 coordination numbers. No formation energy or thermal conductivity was compared.", "properties": {"density": {"bar": "met", "least_change_taken_as_resolved": "12%"}, "Young's modulus": {"bar": "missed, with an error in a change of 21% (23% among films), against a bar of 11% and 64% for predicting no change", "least_change_taken_as_resolved": "26%"}, "refractive index": {"bar": "missed, with an error in a change of 4.1% among films, against a bar of 3.5% and 19% for predicting no change", "least_change_taken_as_resolved": "7%"}, "dielectric constant κ": {"bar": "missed, with an error in a change of 37% (45% among films), against a bar of 15% and 90% for predicting no change", "least_change_taken_as_resolved": "57%"}, "Tauc gap": {"bar": "missed, with an error in a change of 23%, against a bar of 9% and 39% for predicting no change", "least_change_taken_as_resolved": "26%"}, "mean bond length": {"bar": "missed, with an error in a change of 2.7% among films, against a bar of 2% and 22% for predicting no change", "least_change_taken_as_resolved": "4%"}, "mean coordination number": {"bar": "missed, with an error in a change of 13% (15% among films), against a bar of 10% and 69% for predicting no change", "least_change_taken_as_resolved": "17%"}}}, "density_g_per_cm3": {"mean": 5.657, "standard_error": 0.032, "cells": 6}, "youngs_modulus_gpa": {"mean": 49.126, "standard_error": 1.676, "cells": 6}, "refractive_index": {"mean": 2.144, "standard_error": 0.008, "cells": 4}, "static_dielectric_constant": {"mean": 24.604, "standard_error": 2.42, "cells": 4}, "tauc_gap_ev": {"mean": 3.572, "standard_error": 0.085, "cells": 4}, "mean_coordination": {"mean": 4.74, "standard_error": 0.054, "cells": 6}, "mean_bond_length_angstrom": {"mean": 1.921, "standard_error": 0.006, "cells": 6}, "formation_energy_ev_per_atom": {"mean": -1.861, "standard_error": 0.011, "cells": 6}, "reuss_lower_bound_on_youngs_modulus_gpa": 42.123, "neighbours": {"O": {"Te": {"number": 0.884, "median_distance_angstrom": 1.948}, "Ti": {"number": 0.384, "median_distance_angstrom": 1.938}, "W": {"number": 0.765, "median_distance_angstrom": 1.881}}, "Te": {"O": {"number": 4.054, "median_distance_angstrom": 1.948}}, "Ti": {"O": {"number": 5.586, "median_distance_angstrom": 1.938}}, "W": {"O": {"number": 5.383, "median_distance_angstrom": 1.881}}}, "spectrum": {"note": "Near and below the gap it includes the defect states that so fast a quench leaves.", "photon_energy_ev": [2.6, 3.1, 3.6, 4.1, 4.6, 5.1, 5.6, 6.1, 6.6], "epsilon_2": [0.0, 0.0, 0.032, 0.612, 2.068, 3.829, 4.931, 5.559, 5.489]}, "notes_on_the_results": {"remarks": ["HSE06's highest filled and lowest empty levels at Γ, which may be a defect's, lie 3.48, 3.56, 3.55, 3.64 eV apart in the cells. It puts the six levels on each side of the gap 0.96 eV further apart, on average, than r²SCAN does.", "Tauc's line is fitted to the cells' mean r²SCAN spectrum of independent electrons, raised by that much, where α is 30,000 to 200,000 cm⁻¹. α first reaches 10,000 cm⁻¹ at 3.80 eV and 100,000 cm⁻¹ at 4.40 eV.", "The cells' own indices are 2.139, 2.161, 2.151, 2.125, and those cells' mean density is 5.627 g/cm³."]}, "run_times": ["melt and quench on the learned potential PET-MAD-S 1.6 (with VASP's single points, to correct its pressure), 6 runs (100 to 103 atoms): 8,023 to 23,661 s each on 4 vCPUs (AMD EPYC).", "r²SCAN+rVV10 relaxation in VASP, 6 runs (100 to 103 atoms): 760 to 3,988 s each on 16 vCPUs (AMD EPYC, Intel Xeon).", "r²SCAN response to a field in VASP, 4 runs (100 to 103 atoms): 1,231 to 2,581 s each on 16 vCPUs (AMD EPYC, Intel Xeon).", "r²SCAN+rVV10 force constants in VASP, 4 runs (100 to 103 atoms): 506 to 927 s each on 16 vCPUs (AMD EPYC).", "r²SCAN+rVV10 elastic constants in VASP, 6 runs (100 to 103 atoms): 793 to 1,285 s each on 16 vCPUs (AMD EPYC, Intel Xeon).", "HSE06 levels in VASP, 4 runs (100 to 103 atoms): 298 to 370 s each on 16 vCPUs (AMD EPYC, Intel Xeon).", "r²SCAN optical spectrum in VASP, 4 runs (100 to 103 atoms): 464 to 681 s each on 16 vCPUs (AMD EPYC, Intel Xeon)."]}